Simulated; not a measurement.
{"formula": "GdAlO3", "space_group": "Pnma", "property": "relaxed structure and ground state", "method": {"name": "r²SCAN+D4", "program": "dft", "in_general": "The crystal is relaxed with density functional theory in a plane-wave PAW code, using r²SCAN+D4, with spin. That is r²SCAN, a meta-GGA functional, with the D4 correction for dispersion forces. DFT starts from a learned potential's guess (PET-MAD or PET-OMat) where that lies near the starting structure, and from the starting structure too where the guess goes far. A few collinear magnetic orders are tried wherever a moment survives, and the relaxation keeps the starting symmetry unless such an order lowers it. All this is at 0 K, for perfectly ordered crystals, without zero-point energy, spin–orbit coupling or a Hubbard U. D4 adds an attraction between pairs of atoms, whose strength goes by their elements, their numbers of neighbours and their estimated charges, and a term for triples. For many elements the pairs' strength can change abruptly with the number of neighbours, which put steps of up to 40 meV per atom in the energies of their measured crystals as we scaled the cells. Such steps turned up with Be, Na, Mg, K, Ca, Cr, Mn, Fe, Co, Ni, Rb, Sr, Tc, Ru, Pd, In, Sn, Cs, Ba, Eu, Re, Os, Tl and Pb, though seldom with some of them. Smaller ones, of up to about 7 meV per atom, also turned up with some of the other elements, most often Mo and W."}, "values": {"volume_Å3_per_atom": 10.29, "density_g_per_cm3": 7.5, "formation_energy_eV_per_atom": -3.642, "band_gap_eV": 4.84, "least_direct_gap_eV": 4.88, "magnetic_order": "antiferromagnetic", "net_spin_moment_μB_per_formula_unit": 0.0, "largest_atomic_spin_moment_μB": 6.86}, "structure": {"cell": {"a": 5.292, "b": 7.426, "c": 5.236}, "sites": [["Gd", "4c", 0.039, 0.25, 0.4912], ["Al", "4a", 0, 0, 0], ["O", "4c", 0.4853, 0.25, 0.5739], ["O", "8d", 0.2151, 0.5393, 0.7155]], "relaxed_in": "r²SCAN+D4", "starting_structure": "a measured one from the Crystallography Open Database", "before_relaxation": {"space_group": "Pnma", "cell": {"a": 5.305, "b": 7.449, "c": 5.254}, "sites": [["Gd", "4c", 0.0378, 0.25, 0.4919], ["Al", "4a", 0, 0, 0], ["O", "4c", 0.4861, 0.25, 0.5721], ["O", "8d", 0.215, 0.5382, 0.7153]]}}, "measured": ["Measured at 295 K: a = 5.305 Å, b = 7.449 Å and c = 5.254 Å (Acta Crystallographica C, 2004; COD 2014561). The relaxed volume is 0.9% smaller. In the measured cell, the relaxed fractional coordinates put every atom within 0.01 Å of its measured place."], "notes_on_the_results": {"notes": ["Relaxed GdAlO₃: space group Pnma, 20 atoms in the primitive cell, 10.29 Å³ per atom, 7.50 g/cm³", "Neighbours: Gd has 10 O (8 at 2.29 to 2.62 and 2 at 2.96 to 2.97 Å) [2 more O at 3.15 Å]. Al has 6 O (4 at 1.90 and 2 at 1.91 Å) [AlO₆ octahedron]. O1 has 2 Al at 1.90 Å (156° apart) and 4 Gd (2 at 2.29 to 2.40 and 2 at 2.96 to 2.97 Å). O2 has 2 Al at 1.90 and 1.91 Å (156° apart) and 3 Gd (1 at 2.33, 1 at 2.50 and 1 at 2.62 Å). The shortest Gd–Al distance is 3.07 Å, Gd–Gd 3.66 Å and Al–Al 3.71 Å.", "Formation energy: −3.642 eV per atom, from ferromagnetic hcp Gd (space group P6_3/mmc), fcc Al (space group Fm-3m) and O₂ molecules.", "Magnetism: antiferromagnetic, with no net moment. Spins are opposed in all of the Gd–Gd pairs at 3.66 Å and in all at 3.74 Å. The spins form alternating (110) layers, 2.2 Å apart. The pairs that O bridges at over 140° are Gd–O–Gd at 5.06 to 5.29 Å (161 to 167°), all parallel. The moments within atomic spheres, whose radii are about 0.4 of each atom's shortest bond and so grow with it, are Gd ±6.86 μB.", "This is the lowest state found from 13 collinear starts. On the structure relaxed from parallel spins, rougher runs with fewer k-points give the states these energies in meV per Gd, by the share of Gd–Gd pairs that are opposed: this order (all at 3.66 Å, all at 3.74 Å, none at 5.06 Å, none at 5.24 Å and none at 5.29 Å), −2.3; all at 3.66 Å, half at 3.74 Å, half at 5.06 Å, none at 5.24 Å and none at 5.29 Å, −1.9; half at 3.66 Å, all at 3.74 Å, half at 5.06 Å, all at 5.24 Å and all at 5.29 Å, −1.5; all at 3.66 Å, none at 3.74 Å, all at 5.06 Å, none at 5.24 Å and none at 5.29 Å, −1.4; parallel, 0. With the full k-points, and relaxed only where that promised a gain, this state lies 2.3 meV per Gd below parallel spins. This order promised next to none, so its structure is the one to which the parallel start relaxed. The list leaves out further states, from −1.3 up.", "Band gap (r²SCAN+D4): 4.84 eV, indirect, from the zone-boundary point k = (0.5, 0, 0.5) to the zone-boundary point k = (0.5, 0, 0). The least direct gap is 4.88 eV, at Γ. Here k is in the reciprocal axes of the conventional cell."]}, "run_times": {"this_calculation": ["r²SCAN+D4 single point, 8 runs (20 atoms, spin-polarised): from 32 s (36 k-points, light settings) to 60 s (54 k-points) on 4 vCPUs (Intel Xeon), summing to 6.0 min.", "r²SCAN+D4 single point, 11 runs (spin-polarised): from 11 s (40 atoms, 18 k-points, light settings) to 91 s (20 atoms, 200 k-points) on 16 vCPUs, summing to 5.2 min.", "r²SCAN+D4 relaxation (20 atoms, 54 k-points, spin-polarised, 7 steps): 62 s on 16 vCPUs (Intel Xeon).", "r²SCAN+D4 single point with band energies, 3 runs (20 atoms, 200 k-points, spin-polarised): from 25 s (bands at 22 k-points) to 86 s (bands at 81 k-points) on 16 vCPUs, summing to 2.3 min.", "Together these used 2.7 vCPU-hours."]}}